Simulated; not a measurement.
{"fragment": "Br", "formula": "Br", "covered_by": "Si*, 20 in the cell, or 14.8 a nm²", "face": "Mo₃Si(110)", "about": "Part of a network of reactions for the thermal atomic layer deposition of Mo3Si on itself. The slab was cut from the crystal at rev-vdW-DF2's lattice (a = 4.891 Å), and is 6.7 Å thick, with its lowest 44% of atoms held and Si outermost. In rev-vdW-DF2 it had the lowest surface energy of 15 endings of 5 low-index faces that aren't polar, each in its smallest cell, at chemical potentials midway between those of the film's equilibria with its two neighbouring solids. In rev-vdW-DF2's tests of this slab with Cl, CO and an adatom, a finer k-mesh than the energies' moved an energy of adsorption by up to 0.008 eV (0.5%), a wider cell (where the site was the same) by 0.005 eV (0.3%), and more held layers by 0.05 eV (3.1%), where the percentages are of those energies' mean size.", "method": "Plane-wave PAW DFT in our DFT code. rev-vdW-DF2 made the structures and vibrations, from starts that learned potentials proposed, and r²SCAN+rVV10, optB88-vdW and RPBE are single points on those structures. optB88-vdW is close kin to rev-vdW-DF2, so their agreement shows little. RPBE has no dispersion, so it binds large fragments too weakly, to the slab and to each other. A star marks what is adsorbed. Energies are electronic, with no zero-point energy unless they say so. PET-MAD ran with D3 dispersion. The slab is Mo48Si24, with its lowest 32 atoms held, in a cell of 1.35 nm² by 25 Å, with a dipole correction. Its k-mesh is 2×2 shifted for structures and 3×3 shifted for energies, which are extrapolated from a Gaussian smearing of 0.2 eV. Each energy had a search for lower electronic states. rev-vdW-DF2's also tested for a magnet, and the other methods have spin only where it found one. In a bond or a structure the slab's atoms are marked (s) and the layer's (l), and z is from the slab's highest atom under the layer alone. Atoms count as bonded within 1.22 times the sum of their covalent radii plus 0.1 Å, and hollows of different stacking aren't told apart. Wavenumbers are with the slab held still, so by the reduced mass the stretch of a bond to one of its atoms is too low, by up to about half where that atom is much the lighter. The layer is held still too, so the stretch of a heavy atom's bond to one of its light atoms can be several times too low. The layer serves as the surface. Its atoms stay near their places in the lowest arrangement found in which all touch the slab, and none of the slab's moves by over about 1.8 Å. Each energy is taken against that layer alone. Whatever the equation names is added to the whole layer. Whether such a layer would form, or last at a process's temperature, isn't tested here.", "the_layer_alone_in_rev-vdW-DF2": {"copies_by_their_bonds": {"Si to 3 Mo and 2 Si": 8, "Si to 2 Mo and 1 Si": 4, "Si to 1 Mo and 1 Si": 4, "Si to 2 Mo and 2 Si": 2, "Si to 1 Mo": 2}, "contacts_of_bonding_length_between_copies": {"Si–Si": 27}}, "known_errors": ["Against 9 binding energies of H, O and small molecules on Ru, Rh and Ir, derived from measurements, the mean absolute error was 0.33 eV (29% of the mean size) in rev-vdW-DF2, 0.49 (43%) in r²SCAN+rVV10, 0.33 (29%) in optB88-vdW and 0.29 (25%) in RPBE. In rev-vdW-DF2, all of them were too strong. RPBE's error is mostly that of NH₃ and two alkanes, which it binds too weakly or not at all. In rev-vdW-DF2, 7 differences between them of over 0.2 eV (0.61 on average) were 25% off, and 100% had the right sign. So rev-vdW-DF2 missed our pass mark (0.2 eV and 25%, with differences under 50% off and 85% right in sign). Trends between faces are barely tested. No measured case had a halogen, a precursor or a large ligand, or was on Mo or a compound.", "That check is of clean faces. Among spectators only two values were checked, water's binding among O on Ru and CO's barrier to burning among O on Rh (with 0.44 of a layer, against the measured 0.5), and the mean absolute error was 0.18 eV (20% of the mean size) in rev-vdW-DF2, 0.33 (37%) in r²SCAN+rVV10, 0.18 (21%) in optB88-vdW and 0.27 (30%) in RPBE. These are too few for a pass.", "A lower arrangement may exist. A fragment that is no step's reactant has seldom had such a start.", "Of 161 random states and tops on covered faces, a search twice as long from another seed found one lower by over 0.1 eV for 29 (18%), by 1.12 eV at most, and only a higher one for 25. It found one for 1 of the 2 that had none.", "In 14 random cases with no spin in the narrower cells, VASP's r²SCAN+rVV10 gave the saddles' heights over their two ends within 0.008 eV of this program's on average (1.0% of their mean size), and 0.04 eV at worst."], "search": "The learned potential PET-MAD relaxed 32 starts. Another learned potential relaxed the lowest again, with more starts. DFT relaxed 5 of the proposed structures.", "reaction": "Br(g) → Br*", "its_energy_eV": {"covered": {"rev-vdW-DF2": -2.83, "r²SCAN+rVV10": -2.86, "optB88-vdW": -2.97, "RPBE": -2.57, "range": "0.40 eV, 14% of their mean size (0.14 eV without RPBE)", "signs": "agree"}, "clean": {"rev-vdW-DF2": -2.94, "r²SCAN+rVV10": -2.97, "optB88-vdW": -2.93, "RPBE": -2.44}}, "rise_from_the_clean_face_eV": {"rev-vdW-DF2": 0.11, "r²SCAN+rVV10": 0.11, "optB88-vdW": -0.04, "RPBE": -0.13, "range": "0.24 eV, of values near zero (0.15 eV without RPBE)", "signs": "differ"}, "in_rev-vdW-DF2": {"bonded": "Br to 1 Si", "bonded_on_the_clean_face": "Br to 1 Mo and 1 Si", "bonds_to_the_slab_Å": {"Br1–Si(l)": [2.25]}, "bader_charge_e": -0.64, "work_function_eV": {"the_layer_alone": 4.7, "with_it": 4.83}, "structure_Å": "Br1 0.00 0.00 5.16; Si(l) -0.15 -0.16 2.91"}, "doubts": ["Some of these results are doubtful; see the notes after them."], "notes_on_the_results": {"doubts": ["Br* moves distant atoms of the slab or the layer by up to 0.51 Å, so its energy may include a change of the face itself."]}, "run_times": ["a search for a fragment's layers with the learned potential PET-MAD (104 atoms): 2,033 s on 16 vCPUs (AMD EPYC).", "anneals by molecular dynamics, and relaxations with a learned potential, and not DFT (92 atoms): 119 s on one shared H100.", "relaxations with a learned potential, and not DFT, 2 runs (92 to 93 atoms): 2 to 6 s each on one shared H100.", "rev-vdW-DF2 relaxation of a slab in our DFT code, 10 runs (92 to 93 atoms): 88 to 473 s each on 16 vCPUs (AMD EPYC, Intel Xeon).", "rev-vdW-DF2 single point on a slab in our DFT code, with a search for lower electronic states, 4 runs (92 to 93 atoms): 17 to 811 s each on 16 vCPUs (AMD EPYC, Intel Xeon).", "a search for a fragment's poses with the learned potential PET-MAD (93 atoms): 117 s on 16 vCPUs (AMD EPYC).", "r²SCAN+rVV10 single point on a slab in our DFT code, with a search for lower electronic states, 2 runs (92 to 93 atoms): 210 to 585 s each on 16 vCPUs (Intel Xeon).", "optB88-vdW single point on a slab in our DFT code, with a search for lower electronic states, 2 runs (92 to 93 atoms): 67 to 100 s each on 16 vCPUs (AMD EPYC, Intel Xeon).", "RPBE single point on a slab in our DFT code, with a search for lower electronic states, 2 runs (92 to 93 atoms): 49 to 129 s each on 16 vCPUs (AMD EPYC, Intel Xeon).", "rev-vdW-DF2 force constants of an adsorbate by finite differences in our DFT code (93 atoms): 98 s on 16 vCPUs (AMD EPYC)."]}